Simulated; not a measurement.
{"title": "the first reaction of H• near the Si–N back bond of (*N)₂SiF₂, on amorphous Si₃N₄ with 4.3 F and 4.3 NH per nm² (after 1 HF), at site 1", "sort": "an etchant's first reaction at a bond", "process": "chemical etching, by neutral molecules or atoms in a vacuum, with no ions, light or solvent", "equation": "the surface + H(g) → H (on its neighbour N70), with the surface's Si69–N70 parted", "notation": "A star marks an atom that is bound to the rest of the solid, a dot a dangling bond, and (g) one molecule or atom in the gas.", "surface": "amorphous Si₃N₄ with 4.3 F and 4.3 NH per nm². The surface had already been through (*N)₃SiF + HF(g) → (*N)₂SiF₂ + *NH. Each earlier step gave the lowest such product that a search found, whatever its barrier. The values are those of this slab's site 1 alone, and a glass's other sites can differ widely, even with the same formula.", "molecules": ["H, hydrogen atom"], "method": {"slab": "The slab was cut from a glass that learned NEP potentials quenched from the melt, and that r²SCAN+rVV10 relaxed to zero stress. Its lower part is held, and the cut bonds there are capped with H. The learned PET-MAD-S 1.6 annealed both the glass and the slab's top, and r²SCAN+rVV10 then chose among several forms. For this record DFT relaxed all but the 39 held atoms of the slab's 97 (Si₃₁N₄₁H₁₉F₆), in a periodic cell of 10.73 by 10.87 Å at 87° (1.16 nm²) that is 22.5 Å high. The cell's sides and the held atoms' places were set beforehand, with our DFT code, another plane-wave PAW code.", "dft": "Plane-wave PAW DFT in VASP 6.6.1, with a cutoff of 500 eV, the Γ point alone, Gaussian smearing of 0.01 eV and a dipole correction. Each gas is one molecule in a box, at the same cutoff. The PAW datasets are VASP's F_GW_new, H_GW, N_GW_new and Si, whose projectors are applied in real space on slabs. Structures were converged on r²SCAN+rVV10's own forces, to 0.03 eV/Å unless a doubt says otherwise, by our optimiser, in which a learned potential only chooses the next point. Each energy is then a single point from a fresh start, with its total moment held at a whole number. Where a closed shell on a slab had orbitals that polarise easily, or a narrow gap, a start with opposed moments was tried too, and a triplet if that won, if the gap was narrow or, in r²SCAN+rVV10, if one atom had filled and empty levels close together. A molecule with a small gap was tried at other total moments. Other methods began from r²SCAN+rVV10's moments, and on a slab kept an open shell's total. The lowest state is given, and that search can miss a lower one. The values in HSE06-D3(BJ), rev-vdW-DF2 and RPBE are such single points on r²SCAN+rVV10's structures, and not those methods' own minima or saddles. RPBE has no dispersion term, so can put a state that dispersion binds, as it does a large adsorbed molecule, far too high. Short launches in RPBE start each run, seed its spins, and print the charges of r²SCAN+rVV10's orbitals, which they then hold still. Their energies and forces, of which VASP can warn, aren't used. HSE06's exact exchange is on VASP's coarser grid (PRECFOCK = Fast), which by an estimate puts about 1% of such cases off by 0.02 to 0.05 eV, or over 10% of a small value.", "search": "Paths were searched with the potential PET-MAD (PET-MAD-S 1.6, learned from r²SCAN without spin), with D3(BJ) added. From 3 choices of reacting atoms it relaxed 80 poses with the bonds half made, tried to climb from 16 of them to saddles, and drove the bonds from 10 other starts, and found 3 paths, repeats included. The choices were of these sorts: at the reacting atom; at its neighbour. 3 of the lowest paths were then tried in DFT. The record gives one that runs downhill from the gas if there is one, and otherwise the lowest, preferring those without side reactions. Each saddle has a negative curvature in DFT, and was followed down on both sides. A lower path, or another reaction altogether, may exist. Any barrier between the gas and the path's start wasn't searched for in DFT. Beside those counts, a second search from 38 new starts, with another learned potential, offered DFT two further paths. The path that is given came from it. Paths that begin after some other reaction were refused.", "zero_point_terms": "They are harmonic, from the vibrations of 5 atoms at and around the reacting bonds, with all the others held. DFT's are from central differences of 0.03 Å, which soften the turning of an X–H, so that a free H₂'s or HF's reads up to about 200i cm⁻¹. "}, "known_errors": ["For five abstractions of H from silanes and germane by H or Br atoms in the gas, whose measured activation energies are 0.03 to 0.22 eV, r²SCAN+rVV10 and HSE06-D3(BJ) gave no barrier, and CCSD(T) on r²SCAN+rVV10's paths was 67% too low, so all missed our mark. The highest step of one atom's removal didn't predict the measured activation energies of eight whole etches of Si and SiO₂, and missed our mark. Three of those, all by halogens or their atoms, had a stage for which no path to a stable product was found, and the other five were off by 0.8 eV on average (about 80%). These checks, and any counts of repeated searches, are from calculations in our DFT code, another code. The quickest 26 of 28 steps that were searched afresh in both codes had the same sort of outcome, though in one a search found only a part of the path. Their r²SCAN+rVV10 barriers and other energies differed by a mean 0.018 eV (under 2%), and by at most 0.05 eV but for two reaction energies (0.13 and 0.28 eV), whose searches probably found different products. The other 2 weren't compared.", "In a random 44 steps with a whole barrier, a harder search from another seed moved that by a mean 0.04 eV (3%), and lowered no highest saddle by over 0.05 eV, but in two it found only a barrier 0.3 or 0.5 eV (5 or 48%) higher. Of eight with a partial or stray path, it lowered one by 1.05 eV (75% of those barriers' mean). Of 11 with no barrier, it gave a saddle in one. ", "Energies are electronic ones, extrapolated to no smearing, with no zero-point, thermal or entropy terms and no spin–orbit coupling. They hold for this slab and coverage, and the slab's size wasn't varied for this case.", "A surface that earlier steps prepared may not be in its lowest form. ", "Only this bond was searched, so the etchant may react more easily at another. "], "doubts": ["Semilocal DFT spreads an unpaired electron too widely, which usually lowers a radical's barriers, and can remove them.", "This is one patch of 1.2 nm² of one glass, whose sites differ from each other and from other patches'. Its top has tetrahedra that share an edge, which may be unusually reactive.", "Some of these results are doubtful; see the notes after them."], "reacting_bonds": {"mechanism_searched": "A search for the cleavage of just this bond found no path from the whole etchant and surface. So this one asked only for the radical's binding to either of its atoms, and the equation tells what followed.", "how_the_search_began": "at its neighbour", "bonds_to_form": ["N70–H98"]}, "outcome": "One saddle was found on the path.", "values": [{"quantity": "barrier", "definition": "The energy of the saddle less that of the path's start.", "eV": {"r²SCAN+rVV10": 0.54, "HSE06-D3(BJ)": 0.62, "rev-vdW-DF2": 0.4, "RPBE": 0.41}, "agreement": "The slab's 3 methods with dispersion span 0.22 eV, or 41% of r²SCAN+rVV10's value.", "zero_point_term_to_add_eV": {"r²SCAN+rVV10": 0.08}}, {"quantity": "saddle's energy from the gas", "definition": "The energy of the saddle less that of the reactants apart. It's negative where the saddle lies below the gas's level.", "eV": {"r²SCAN+rVV10": 0.43, "HSE06-D3(BJ)": 0.58, "rev-vdW-DF2": 0.29, "RPBE": 0.5}, "agreement": "The slab's 3 methods with dispersion agree on the sign, and span 0.29 eV, or 67% of r²SCAN+rVV10's value. RPBE, without dispersion, has the same sign as r²SCAN+rVV10.", "zero_point_term_to_add_eV": {"r²SCAN+rVV10": 0.11}}, {"quantity": "reverse barrier", "definition": "The energy of the saddle less that of the path's end.", "eV": {"r²SCAN+rVV10": 0.7, "HSE06-D3(BJ)": 0.79, "rev-vdW-DF2": 0.68, "RPBE": 0.75}, "agreement": "The slab's 3 methods with dispersion span 0.11 eV, or 16% of r²SCAN+rVV10's value.", "zero_point_term_to_add_eV": {"r²SCAN+rVV10": -0.17}}, {"quantity": "largest rise", "definition": "Each method's own largest rise from one state to a later one, between the reactants and the products, among the states that it calculated. In r²SCAN+rVV10 it's from the path's start to the saddle.", "eV": {"r²SCAN+rVV10": 0.54, "HSE06-D3(BJ)": 0.62, "rev-vdW-DF2": 0.4, "RPBE": 0.5}, "agreement": "The slab's 3 methods with dispersion span 0.22 eV, or 41% of r²SCAN+rVV10's value.", "zero_point_term_to_add_eV": {"r²SCAN+rVV10": 0.08}}, {"quantity": "adsorption energy", "definition": "The energy of the path's start less that of the reactants apart. It's negative where the gas binds, before it reacts. Only places near the reacting sites were searched.", "eV": {"r²SCAN+rVV10": -0.11, "HSE06-D3(BJ)": -0.04, "rev-vdW-DF2": -0.11, "RPBE": 0.09}, "agreement": "The slab's 3 methods with dispersion agree on the sign, and span 0.07 eV, or 64% of r²SCAN+rVV10's value. RPBE, without dispersion, has the opposite sign to r²SCAN+rVV10.", "zero_point_term_to_add_eV": {"r²SCAN+rVV10": 0.03}}, {"quantity": "reaction energy", "definition": "The energy of the path's end less that of the reactants apart. It's negative where the step releases energy. The product is the minimum in which this path ends, and may not be the lowest.", "eV": {"r²SCAN+rVV10": -0.27, "HSE06-D3(BJ)": -0.2, "rev-vdW-DF2": -0.39, "RPBE": -0.25}, "agreement": "The slab's 3 methods with dispersion agree on the sign, and span 0.19 eV, or 70% of r²SCAN+rVV10's value. RPBE, without dispersion, has the same sign as r²SCAN+rVV10.", "zero_point_term_to_add_eV": {"r²SCAN+rVV10": 0.27}}], "rate_constants": {"about": "log₁₀ of rates in s⁻¹ over one saddle at one site, by harmonic transition-state theory. Each takes its method's energies, and r²SCAN+rVV10's quantum vibrations of the atoms that the zero-point terms cover, with those under 50 cm⁻¹ raised to that. The spread is that of the methods with dispersion. It isn't the whole error, since tunnelling, other paths, anharmonic motion and the other atoms' entropy are left out. None is given where a barrier is too low for the theory, or from a molecule that the method binds by under 3kT. They haven't been checked against measurements, and aren't rates of growth or etching.", "tables": [{"of": "From the gas over the saddle. It's for a free site and an ideal gas at 1 Torr, and holds while adsorbed molecules mostly desorb again. None is given where they would mostly fill the site.", "rates": [{"celsius": 25, "log10_per_second": {"r²SCAN+rVV10": -3.7, "HSE06-D3(BJ)": -6.3, "rev-vdW-DF2": -1.4, "RPBE": -4.8}, "spread_in_decades": 4.9}, {"celsius": 250, "log10_per_second": {"r²SCAN+rVV10": 0.0, "HSE06-D3(BJ)": -1.5, "rev-vdW-DF2": 1.3, "RPBE": -0.7}, "spread_in_decades": 2.8}, {"celsius": 600, "log10_per_second": {"r²SCAN+rVV10": 1.9, "HSE06-D3(BJ)": 1.0, "rev-vdW-DF2": 2.7, "RPBE": 1.5}, "spread_in_decades": 1.7}]}, {"of": "From the path's start over the saddle. The molecule can desorb instead, so this doesn't rank gases by how readily they react.", "rates": [{"celsius": 25, "log10_per_second": {"r²SCAN+rVV10": null, "HSE06-D3(BJ)": null, "rev-vdW-DF2": 3.9, "RPBE": null}}]}, {"of": "Backwards from the path's end over the saddle.", "rates": [{"celsius": 25, "log10_per_second": {"r²SCAN+rVV10": 3.6, "HSE06-D3(BJ)": 2.2, "rev-vdW-DF2": 3.9, "RPBE": 2.8}, "spread_in_decades": 1.7}, {"celsius": 250, "log10_per_second": {"r²SCAN+rVV10": 7.6, "HSE06-D3(BJ)": 6.8, "rev-vdW-DF2": 7.8, "RPBE": 7.2}, "spread_in_decades": 1.0}, {"celsius": 600, "log10_per_second": {"r²SCAN+rVV10": 9.8, "HSE06-D3(BJ)": 9.3, "rev-vdW-DF2": 9.9, "RPBE": 9.5}, "spread_in_decades": 0.6}]}]}, "notes": ["In the potential, 3 of the 3 paths that were found reached the product with no saddle."], "states": {"about": "All of these are r²SCAN+rVV10's, unless a key names another method. An atom's number is its place in the cell, and a bonded neighbour is any atom within about 1.3 times the sum of the covalent radii, which at a saddle can be a mere contact. Energies count from the surface before the step, with any arriving gas far away. An imaginary wavenumber is from DFT's curvature along a direction that the optimiser's model gave, so its size is roughly a lower limit. Stiff vibrations are the harmonic ones above 1300 cm⁻¹, of the atoms around the reacting bonds alone. An atom's moment is that within its Voronoi cell. A slab's gap and edges are those of the whole thin slab at its k-points, surface states and underside included, so they aren't the material's own. The dipole is the whole cell's, and is positive where its positive end is on top. Bader's charges are from VASP's smooth valence density, in basins that critic2 found, and in tests lay up to 0.23 e from those of our DFT code (about 6% of Si's, and 10% of H's). ", "in_order": [{"state": "the surface before the step", "is": "a minimum", "bonded_neighbours_Å": {"N70": "Si71 1.72, Si69 1.74, Si60 1.77"}, "bader_charges_e": {"N70": -2.31}, "gap_eV": {"r²SCAN+rVV10": 4.18, "HSE06-D3(BJ)": 5.05}, "band_edges_from_the_vacuum_eV": {"r²SCAN+rVV10": {"highest_filled": -6.28, "lowest_empty": -2.1}, "HSE06-D3(BJ)": {"highest_filled": -6.97, "lowest_empty": -1.92}}, "dipole_e_Å": -0.65}, {"state": "the arriving gas", "is": "an atom of H", "bonded_neighbours_Å": {"H98": "none"}, "bader_charges_e": {"H98": 0.0}, "moments_muB": {"molecule": 1.0, "H98": 1.0}}, {"state": "the path's start", "is": "a minimum", "energy_eV": -0.11, "lengths_Å": {"N70–H98": 2.78}, "bonded_neighbours_Å": {"N70": "Si71 1.73, Si69 1.74, Si60 1.77", "H98": "none"}, "bader_charges_e": {"N70": -2.31, "H98": -0.01}, "moments_muB": {"cell": 1.0, "H98": 0.9}, "gap_eV": {"r²SCAN+rVV10": 2.41, "HSE06-D3(BJ)": 4.07}, "dipole_e_Å": -0.66}, {"state": "the saddle", "is": "a saddle", "energy_eV": 0.43, "lengths_Å": {"N70–H98": 1.25}, "imaginary_wavenumber_per_cm": 1063, "bonded_neighbours_Å": {"N70": "H98 1.25, Si71 1.76, Si60 1.81, Si69 1.88", "H98": "N70 1.25, Si69 1.88"}, "bader_charges_e": {"N70": -2.11, "H98": 0.08}, "moments_muB": {"cell": 1.0, "H98": 0.38, "N70": 0.2, "Si69": 0.14}, "gap_eV": {"r²SCAN+rVV10": 1.59, "HSE06-D3(BJ)": 2.06}, "dipole_e_Å": -0.67, "other_bonds_since_the_reactants": "Si69–H98 formed"}, {"state": "the path's end", "is": "a minimum", "energy_eV": -0.27, "lengths_Å": {"N70–H98": 1.01}, "stiff_vibrations_per_cm": [3528], "bonded_neighbours_Å": {"N70": "H98 1.01, Si71 1.70, Si60 1.77", "H98": "N70 1.01"}, "bader_charges_e": {"N70": -1.97, "H98": 0.46}, "moments_muB": {"cell": 1.0, "Si69": 0.53, "N70": 0.11}, "gap_eV": {"r²SCAN+rVV10": 1.95, "HSE06-D3(BJ)": 2.44}, "dipole_e_Å": -0.52, "other_bonds_since_the_reactants": "Si69–N70 parted"}]}, "structures": {"about": "Positions in Å of the reacting groups and the atoms that hold them, with the vacuum along +z. The minima and saddles are r²SCAN+rVV10's. The slab is periodic in its plane, so two bonded atoms may be printed a cell apart.", "the path's start": "Si60 4.50 10.65 12.22; Si69 2.20 9.42 12.93; N70 3.22 10.74 13.44; Si71 2.81 12.34 13.92; H98 3.65 8.42 14.91", "the saddle": "Si60 4.51 10.66 12.18; Si69 2.20 9.28 13.09; N70 3.25 10.79 13.48; Si71 2.82 12.45 13.92; H98 3.42 9.92 14.36", "the path's end": "Si60 4.49 10.72 12.29; Si69 2.18 9.11 13.05; N70 3.67 11.25 13.77; Si71 3.01 12.79 14.08; H98 3.77 10.63 14.57"}, "notes_on_the_results": {"doubts": ["By the path's end, Si69–N70 parted too. The search didn't ask for that, and the energies include it."]}, "run_times": ["search for the lowest product with the learned potential PET-MAD and D3(BJ), 2 runs (97 to 98 atoms): 396 to 697 s each on 16 vCPUs (AMD EPYC).", "r²SCAN+rVV10 relaxation in VASP, with the learned potential PET-MAD choosing the steps, 2 runs (95 to 97 atoms): 328 to 342 s each on 16 vCPUs (AMD EPYC).", "r²SCAN+rVV10 single point in VASP, after a rough start in RPBE, 14 runs (95 to 98 atoms): 198 to 600 s each on 32 vCPUs (AMD EPYC, Intel Xeon).", "r²SCAN+rVV10 relaxation of a molecule in VASP, with the learned potential PET-MAD choosing the steps, 2 runs (1 to 2 atoms): 103 to 112 s each on 8 vCPUs (AMD EPYC).", "r²SCAN+rVV10 single point of a molecule in VASP, after a rough start in RPBE, 2 runs (1 to 2 atoms): 94 to 146 s each on 8 vCPUs (AMD EPYC).", "relaxations with the learned potential PET-MAD and D3(BJ) (97 atoms): 327 s on 8 vCPUs (AMD EPYC).", "search for the step's paths with the learned potential PET-MAD and D3(BJ), 2 runs (98 atoms): 2,990 to 7,989 s each on 16 vCPUs (AMD EPYC).", "starts for a second search with the learned potential PET-MAD and D3(BJ), 2 runs (98 atoms): 239 to 356 s each on 8 vCPUs (AMD EPYC, Intel Xeon).", "searches for saddles and their ends with a learned potential, and not DFT, 2 runs (98 atoms): 18 to 41 s each on one shared H100.", "single points on a second search's paths with the learned potential PET-MAD and D3(BJ), 2 runs (98 atoms): 76 to 103 s each on 4 vCPUs (AMD EPYC, Intel Xeon).", "r²SCAN+rVV10 relaxation in VASP, with the learned potential PET-MAD choosing the steps, 9 runs (97 to 98 atoms): 179 to 1,330 s each on 32 vCPUs (AMD EPYC, Intel Xeon).", "r²SCAN+rVV10 search for saddles and their ends in VASP, with the learned potential PET-MAD choosing the steps, 2 runs (98 atoms): 5,685 to 51,982 s each on 32 vCPUs (AMD EPYC).", "rev-vdW-DF2 single point of a molecule in VASP, after a rough start in RPBE (1 atoms): 72 s on 8 vCPUs (AMD EPYC).", "RPBE single point of a molecule in VASP, after a rough start in RPBE (1 atoms): 32 s on 8 vCPUs (Intel Xeon).", "HSE06-D3(BJ) single point of a molecule in VASP, after a rough start in RPBE (1 atoms): 55 s on 8 vCPUs (AMD EPYC).", "rev-vdW-DF2 single point in VASP, after a rough start in RPBE, 7 runs (97 to 98 atoms): 99 to 532 s each on 16 vCPUs (AMD EPYC, Intel Xeon).", "RPBE single point in VASP, after a rough start in RPBE, 7 runs (97 to 98 atoms): 117 to 271 s each on 16 vCPUs (AMD EPYC, Intel Xeon).", "HSE06-D3(BJ) single point in VASP, after a rough start in RPBE, 7 runs (97 to 98 atoms): 136 to 567 s each on 32 vCPUs (AMD EPYC, Intel Xeon).", "r²SCAN+rVV10 force constants by finite differences in VASP, 8 runs (97 to 98 atoms): 1,282 to 4,572 s each on 32 vCPUs (AMD EPYC, Intel Xeon).", "r²SCAN+rVV10 force constants by finite differences in VASP (1 atoms): 307 s on 8 vCPUs (AMD EPYC).", "search for open lines to the bond with the learned potential PET-MAD and D3(BJ) (98 atoms): 434 s on 16 vCPUs (AMD EPYC).", "r²SCAN+rVV10 search for a direct attack in VASP, with the learned potential PET-MAD choosing the steps, 5 runs (98 atoms): 1,848 to 4,072 s each on 32 vCPUs (AMD EPYC).", "search for an intact product with the learned potential PET-MAD and D3(BJ) (98 atoms): 569 s on 16 vCPUs (Intel Xeon)."]}